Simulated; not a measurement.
{"formula": "KNdS2", "space_group": "R-3m", "property": "doping limits", "method": {"name": "r²SCAN+rVV10 supercells of the charged native defects, at one k-point, corrected for their size, and set against HSE06's band edges", "program": "VASP 6.6.1, with our DFT code for the band edges and the permittivity, and pydefect 0.10.1 for the correction", "known_error": "Where two crystals' limits differed by 0.75 eV or more, the one with the lower value had reached the higher measured carrier density in 26 of 26 p-type pairs, mostly against three oxides, and 36 of 47 n-type ones, and in wide gaps the limits can be too hopeful by 0.7 eV or more."}, "notes": ["The limits are from vacancies of K, Nd and S; interstitial K, Nd and S; the antisites S on K, S on Nd, K on S, Nd on S, Nd on K and K on Nd. Net charges are in brackets, with any spin. With its electrons paired, each is taken at its usual charges, or, if it has none, at growing charges of both signs, up to one that is too great for it, and beyond 4 only as far as its ions' full charges lead. Unpaired electrons are tried where one of those states has a level for them. A listed state needn't be the defect's stable one anywhere in the gap, and at a high charge may include carriers that the host traps beside it. The supercell has 48 atoms, and its images lie 11.3 Å apart. There, at one mean-value k-point, away from Γ, VASP relaxed 72 defect structures with PBEsol, and then, with r²SCAN+rVV10, each defect's best at each charge that it held. A relaxation stops, often at its first step in the second functional, once it is predicted to gain under 4 meV more in the first or 8 meV in the second, and that gain is counted. One that runs out of steps may have up to 50 meV left. The size correction (after Kumagai and Oba) uses a static permittivity of 7.2 to 14.5 by axis.", "A limit is the Fermi level at which the first of these native defects costs nothing, and says nothing of whether a dopant dissolves or is shallow.", "The remaining notes are on the crystal's structure and ground state.", "Nd is calculated as trivalent, with its 4f electrons held in the core, so their moment and levels are left out. Its PAW file is pslibrary's, regenerated with an added f projector that was set by agreement with VASP.", "The gap in r²SCAN+rVV10 is usually too narrow, but the 4f levels that are left out, above all Pr's and Tb's, can really lie inside a wide gap, and make the real one narrower still."], "caution": "The crystal's structure or ground state is in some doubt; see the notes after the results.", "values": {"host_band_gap_eV": 3.13, "p_type_limit_above_valence_band_eV": 0.6, "n_type_limit_below_conduction_band_eV": -0.45, "growth_for_these_limits": "the best for each doping"}, "structure": {"cell": {"a": 4.17, "c": 21.857}, "sites": [["K", "3a", 0, 0, 0], ["Nd", "3b", 0, 0, 0.5], ["S", "6c", 0, 0, 0.237]], "relaxed_in": "r²SCAN+rVV10", "starting_structure": "a measured one from the Crystallography Open Database"}, "ground_state": {"method": "r²SCAN+rVV10", "program": "our DFT code", "energy_above_hull_meV_per_atom": 0, "magnetic_order_without_4f_moments": "none"}, "notes_on_the_results": {"notes": ["Aligned by the mean electrostatic potential, HSE06's valence-band top lies 0.37 eV below r²SCAN+rVV10's, and its conduction-band bottom 0.21 eV above r²SCAN+rVV10's, whose gap is 2.55 eV with the supercell's settings. The 4f electrons of Nd are held in the core, so any band edge, level or trapping that they would bring is left out. The chemical potentials are bounded by the crystal's competing phases, calculated in our DFT code with r²SCAN+rVV10 at 0 K. Any lower form of its own formula is ignored.", "p-type limit: 0.60 eV, counted from the valence-band top into the gap. With the Fermi level there, Nd on K (2+) costs nothing. This is in the growth that favours p-type doping most, with chemical potentials, counted from the elements at 0 K, of −1.85 eV for K, −5.98 eV for Nd and −0.39 eV for S, in equilibrium with solid K₂S₂ from the Materials Project and solid K₂S₃ from the Materials Project.", "In that growth, with the Fermi level at the valence-band top, the formation energies, in the order in which the donors would pin it, are −1.20 eV for Nd on K (2+), 0.02 eV for the S vacancy (2+), 1.05 eV for K on S (3+), 1.25 eV for S on K (3+), 1.56 eV for interstitial Nd (3+), 1.30 eV for S on K (2+, spin 1/2), 0.75 eV for interstitial K (+), 1.60 eV for S on Nd (2+, spin 1/2), 4.97 eV for Nd on S (5+), 4.68 eV for Nd on S (4+, spin 1/2), 2.40 eV for K on S (2+, spin 1/2), 1.57 eV for S on K (+), 1.72 eV for S on Nd (+), 3.86 eV for interstitial Nd (2+, spin 1/2), 6.04 eV for Nd on S (3+), 8.17 eV for Nd on S (2+, spin 1/2), 4.97 eV for K on S (+) and 11.05 eV for Nd on S (+, spin 2). Where a defect costs more at a greater charge, by these energies it never takes that charge with the Fermi level in the gap. Nd on K (2+) has 6 S at 2.95 Å, where K had 6 S at 3.20 Å.", "n-type limit: −0.45 eV, counted from the conduction-band bottom into the gap, and so inside the band. Only with the Fermi level there would K on Nd (2−) cost nothing. In a gap this wide, the error in that edge leaves it open whether n-type doping is hindered. This is in the growth that favours n-type doping most, with chemical potentials, counted from the elements at 0 K, of 0.00 eV for K, −0.79 eV for Nd and −3.91 eV for S, in equilibrium with elemental K and solid NdS from the Materials Project.", "In that growth, with the Fermi level at the conduction-band bottom, the formation energies, in the order in which the acceptors would pin it, are 0.91 eV for K on Nd (2−), 3.40 eV for the Nd vacancy (3−), 1.53 eV for the K vacancy (−), 9.33 eV for S on Nd (5−), 6.29 eV for Nd on S (3−), 6.46 eV for S on K (3−), 8.85 eV for S on Nd (4−, spin 1/2), 4.61 eV for interstitial S (2−), 7.44 eV for S on Nd (3−), 5.33 eV for the Nd vacancy (2−, spin 1/2), 5.73 eV for Nd on S (2−, spin 1/2), 6.16 eV for S on K (2−, spin 1/2), 3.70 eV for K on Nd (−, spin 1/2), 8.76 eV for S on Nd (2−, spin 1/2), 5.08 eV for Nd on S (−, spin 1), 5.39 eV for interstitial S (−, spin 1/2), 5.93 eV for S on K (−) and 10.14 eV for S on Nd (−). Where a defect costs more at a greater charge, by these energies it never takes that charge with the Fermi level in the gap. K on Nd (2−) has 6 S at 3.08 Å, where Nd had 6 S at 2.86 Å.", "HSE06 often falls short in a gap this wide. DD-RSH-CAM, a hybrid whose exact exchange follows the crystal's screening in r²SCAN, puts the band edges 3.9 eV apart, by our DFT code and without spin–orbit coupling. With its edges in place of HSE06's, the same defects would give a p-type limit of 1.04 eV and an n-type limit of −0.15 eV. In our tests on four oxides and nitrides, published n-type limits lay within about 0.2 eV of DD-RSH-CAM's, and three p-type ones between the two hybrids'.", "S on Nd (3+) and Nd on K (3+) are left out, since each doesn't hold that charge here, and takes electrons from the valence band or from distant atoms. The S vacancy (2−), the S vacancy (−) and K on S (−) are left out, since each doesn't hold that charge here, and gives electrons to the conduction band or to distant atoms. Whether a defect holds a charge was tested only in PBEsol or r²SCAN, so a state that is left out might be held with the Fermi level between r²SCAN's band edge and HSE06's. The n-type limit lies beyond r²SCAN's own band edge, so such a state could pin the Fermi level sooner. A hole or an electron in a wide orbital that is made of a band's own states is taken to move with that band's edge from r²SCAN to HSE06. The formation energies above include that change, which is 0.21 eV for interstitial Nd (2+, spin 1/2), 0.37 eV for K on Nd (−, spin 1/2) and 0.43 eV for Nd on S (−, spin 1).", "The remaining notes are on the crystal's structure and ground state.", "Learned potentials relaxed some other structures of this formula and put them higher, and DFT didn't calculate them, so one may still be lower."]}, "run_times": {"this_property": ["Our DFT code, r²SCAN single point, 2 runs (4 atoms): 9 s (108 k-points) and 13 s (392 k-points) on 4 vCPUs (Intel Xeon).", "Our DFT code, r²SCAN single point with band energies, 3 runs (4 atoms): from 6 s (108 k-points, bands at 8 k-points) to 12 s (196 k-points, bands at 4 k-points) on 4 vCPUs (Intel Xeon), summing to 28 s.", "Our DFT code, HSE06 single point (4 atoms, 108 k-points): 22 s on 16 vCPUs (Intel Xeon).", "Our DFT code, r²SCAN DFPT Γ-point phonons, permittivity and Born charges with their ground state (4 atoms, 108 k-points, 144-point k-mesh for the field's response in a reduced basis, 400-point k-mesh for the sum of the electric susceptibility): 4.4 min on 4 vCPUs (Intel Xeon).", "pydefect, finite-size charge corrections, 113 runs: 2 to 4 s each on 4 vCPUs, summing to 4.8 min.", "Our DFT code, r²SCAN DFPT permittivity and Born charges with their ground state (4 atoms, 108 k-points, 144-point k-mesh for the field's response in a reduced basis, 400-point k-mesh for the sum of the electric susceptibility): 47 s on 4 vCPUs (AMD EPYC).", "Our DFT code, RPA@r²SCAN dielectric matrix at one q-point with its ground state (4 atoms, 4 k-points, 985 empty bands, 150 eV screening cutoff): 8 s on 16 vCPUs (Intel Xeon).", "Our DFT code, DD-RSH-CAM single point (4 atoms, 108 k-points): 18 s on 16 vCPUs (Intel Xeon).", "Its runs, timed or not, include those on the perfect crystal, and any on an element, but not those behind its hull of competing phases."]}}